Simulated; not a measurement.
{"formula": "LaSc4Cu5", "space_group": "P4/mmm", "property": "relaxed structure and formation energy", "method": {"name": "r²SCAN", "program": "dft", "known_error": "On alloys and other crystals with few anions or none in our tests, it missed measured formation enthalpies by 0.05 eV per atom and volumes by 1.5% on average. Its competing phases and elements may have used any of our builds. Put on one zero, their energies agreed within 0.13 meV per atom in nine of ten, but about one magnetic run in fifty ended in another state."}, "notes": ["A learned potential took the relaxation's first steps, and DFT finished it. No distortion of lower symmetry was looked for, except any that an order of spins or orbitals brings, so the crystal may be unstable against one.", "The hull is built from a list of measured and predicted phases of these elements, in the same method. Most of those were relaxed by a learned potential and then loosely by DFT, which in a few left the potential's cell as it was.", "In our tests the cohesive energies of 22 transition metals missed by 0.4 eV per atom on average, and a compound carries its elements' errors in proportion.", "The states at the Fermi level are averaged over about 0.1 eV.", "A label such as Sc1 counts that element's sites, in the structure's order.", "The formation energy is relative to double hcp La, hcp Sc (ferromagnetic in r²SCAN, unlike the real metal; the moments lower that metal by about 40 meV per Sc atom) and fcc Cu.", "Our list of phases has no other structure of this formula, so none was compared."], "values": {"formation_energy_eV_per_atom": -0.225, "energy_above_hull_meV_per_atom": 23, "cohesive_energy_eV_per_atom": 4.18, "band_gap_eV": 0.0, "states_at_fermi_level_per_eV_per_atom": 0.64, "unenhanced_sommerfeld_coefficient_mJ_per_K2_per_mol_of_atoms": 1.5, "density_g_per_cm3": 5.83, "volume_Å3_per_atom": 18.14, "magnetic_order": "none", "dimensions_of_bonding": 3, "is_polar": false, "nearest_neighbours_Å": {"Sc–Cu": 2.73, "La–Cu": 3.18}, "neighbours": {"La": "8 Cu at 3.18 Å, 4 La at 3.28 Å and 2 Sc at 3.62 Å", "Sc1": "8 Cu (4 at 2.73 and 4 at 2.80 Å), 5 Sc (1 at 3.19 and 4 at 3.28 Å) and 1 La at 3.62 Å", "Sc2": "8 Cu (4 at 2.82 and 4 at 2.84 Å) and 6 Sc (1 at 3.19, 1 at 3.20 and 4 at 3.28 Å)", "Cu1": "8 Sc at 2.82 Å and 6 Cu (2 at 3.23 and 4 at 3.28 Å)", "Cu2": "4 Sc at 2.73 Å, 5 Cu (1 at 3.01 and 4 at 3.28 Å) and 4 La at 3.18 Å", "Cu3": "8 Sc (4 at 2.80 and 4 at 2.84 Å) and 6 Cu (1 at 3.01, 1 at 3.23 and 4 at 3.28 Å)"}, "lowest_mixture_of_other_formulas": [{"formula": "ScCu", "space_group": "Pm-3m", "share_of_atoms": 0.8, "formation_energy_eV_per_atom": -0.27, "structure_is_from": "the Materials Project"}, {"formula": "LaCu", "space_group": "Pnma", "share_of_atoms": 0.2, "formation_energy_eV_per_atom": -0.162, "structure_is_from": "the Materials Project"}], "energy_above_that_mixture_meV_per_atom": 23}, "structure": {"cell": {"a": 3.283, "c": 16.83}, "sites": [["La", "1a", 0, 0, 0], ["Sc", "2g", 0, 0, 0.2153], ["Sc", "2g", 0, 0, 0.4049], ["Cu", "1d", 0.5, 0.5, 0.5], ["Cu", "2h", 0.5, 0.5, 0.1294], ["Cu", "2h", 0.5, 0.5, 0.3081]], "relaxed_in": "r²SCAN", "before_relaxation": {"source": "a calculated one from the Alexandria database", "space_group": "P4/mmm", "cell": {"a": 3.296, "c": 17.013}, "sites": [["La", "1a", 0, 0, 0], ["Sc", "2g", 0, 0, 0.2141], ["Sc", "2g", 0, 0, 0.4049], ["Cu", "1d", 0.5, 0.5, 0.5], ["Cu", "2h", 0.5, 0.5, 0.1278], ["Cu", "2h", 0.5, 0.5, 0.3086]]}}, "notes_on_the_results": {"notes": ["The relaxed crystal is itself among the listed phases, one from Alexandria.", "No lower state came from starting with parallel or opposed spins. The first, coarse run had moments, which died in the relaxation."]}, "run_times": {"relaxation_and_ground_state": ["The learned potential PET-MAD, first guess at the structure, which DFT may not use (10 atoms): 13 s on 4 vCPUs (AMD EPYC).", "r²SCAN single point, 6 runs (10 atoms): from 8 s (256 k-points, spin-polarised, light settings) to 24 s (484 k-points) on 4 vCPUs (AMD EPYC), summing to 1.8 min.", "r²SCAN single point, 4 runs (20 atoms, 128 k-points, spin-polarised, light settings): 12 to 20 s each on 16 vCPUs (AMD EPYC), summing to 67 s.", "r²SCAN relaxation, 2 runs (10 atoms, 256 k-points, spin-polarised, 5 steps): 17 to 18 s each on 16 vCPUs (AMD EPYC).", "r²SCAN single point with band energies (10 atoms, 288 k-points, bands at 141 k-points): 11 s on 16 vCPUs (AMD EPYC).", "Together these used 38 vCPU-minutes."]}}